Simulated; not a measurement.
{"material": "Fm-3m HfO₂(110), distorted by relaxation, on Fm-3m Au(110)", "what": "A dielectric film's permittivity, and the inverse capacitance of its ideal interface, calculated in r²SCAN+rVV10", "check_against_measurements": "The interface capacitance from this method failed its check against measurements, so it is only an ideal, abrupt interface's and shouldn't be taken for a real device's. On six measured capacitors it did worse than guessing, being about 60 m²/F too low for two of amorphous Al₂O₃, for which sapphire stood in, and from 7 too low to 9 too high for the others. The permittivities were far better than guessing, but also missed the bars that were set beforehand: the static one through a few crystals with soft modes, and the electronic one narrowly.", "cell": {"method": "Both lattices are from r²SCAN+rVV10 in VASP, and the electrode is strained to fit the film. This is the pair's smallest fit, whose faces needn't be those that would grow. The learned potential PET-MAD, with D3's dispersion, relaxed 32 placings and chose the endings and how the two lie. r²SCAN+rVV10 in our DFT code then relaxed the stack to 0.01 eV/Å, within any symmetry that it nearly had, and with the electrode's last 3 Å held where that potential left it. The DFT runs have no spin. It wasn't searched for unstable modes, and nothing tests whether the two would react.", "film": {"bulk_lattice_lengths_A": [5.038, 5.038, 5.038], "atoms": 72, "thickness_between_outer_atoms_A": 20.1, "plane_at_the_interface_before_relaxing": "2 Hf and 4 O"}, "electrode": {"bulk_lattice_lengths_A": [4.112, 4.112, 4.112], "atoms": 21, "thickness_between_outer_atoms_A": 8.6, "plane_at_the_interface_before_relaxing": "3 Au", "strain_in_the_plane": "+0.0% and +0.0%"}, "shortest_distance_across": "2.30 Å, from the electrode's Au to the film's O"}, "warnings": ["Some of these results are doubtful; see the notes after them."], "definitions": "The permittivity is along the film's normal. For a film of thickness t, 1/C per area is t/(ε ε₀) plus this one interface's inverse capacitance, and a capacitor's other interface adds its own. t counts from where the film would begin if all its atoms had the density of its middle, and each Å by which that plane is moved into the film adds 11.29/ε m²/F. A negative value only means that the film acts thinner than t. The added oxide thickness is the same quantity in Å of SiO₂. The electrode's imperfect screening is included. A small part of that, the Fermi level's rise within its bands, was worked out from its levels outside the program. Here t counts from 1.35 Å above the electrode's highest atom. Our DFT code's own output counts t from the input's dielectric_boundary, midway between the two sides, and lacks that small part, so it prints another value.", "with_relaxed_ions": {"method": "r²SCAN+rVV10, on 5×4 k-points with 0.15 eV of Gaussian smearing. A charged sheet over the film draws in 3×10¹² electrons per cm², and the values come from a straight line through the potential's change in the film. The ions relax in its field, at 0 K, with the film free along its normal and in shear but clamped in its plane. Constant forces cancel those that the first relaxation left.", "program": "Our DFT code (PAW, 500 eV)", "known_error": "The permittivity was a median of 4% from measurements at room temperature, on 39 crystals, but four of the five measured above 30 came out 18 to 110% too high. The inverse capacitance failed its check, and in trials on about 40 stacks a thicker film, a tighter relaxation or an electrode's finer k-mesh moved it by up to 0.8 m²/F, but for one that then fell into another structure.", "warnings": ["Some of these results are doubtful; see the notes after them."], "why_null": "The film is too thin or uneven for one permittivity, which varies by 24% in its middle.", "errors_from_the_lines_bend_and_any_leak_alone": {"permittivity": 10.0, "inverse_capacitance_m2_per_F": 0.5}, "static_permittivity": null, "inverse_interface_capacitance_m2_per_F": -0.5, "added_oxide_thickness_A": -0.2, "notes_on_the_results": {"warnings": ["The gate stack's results may be inaccurate because the permittivity varies by 23.8% near the middle of the film. Use a thicker film of one material.", "So high a permittivity rests on a soft mode, and is very sensitive to the lattice and the temperature."]}}, "with_frozen_ions": {"method": "r²SCAN+rVV10, on 5×4 k-points with 0.15 eV of Gaussian smearing. A charged sheet over the film draws in 3×10¹² electrons per cm², and the values come from a straight line through the potential's change in the film. The ions are frozen.", "program": "Our DFT code (PAW, 500 eV)", "known_error": "The permittivity was 5% too high on average, against 36 measured crystals. This inverse capacitance wasn't compared with measurements. A k-mesh twice as fine moved it by up to 0.3 m²/F on ten electrodes. VASP repeated it within 0.5 on five of the six stacks that had a value in both codes.", "errors_from_the_lines_bend_and_any_leak_alone": {"permittivity": 0.02, "inverse_capacitance_m2_per_F": 0.1}, "electronic_permittivity": 4.94, "inverse_interface_capacitance_m2_per_F": 1.7, "added_oxide_thickness_A": 0.6}, "bulk_crystal": {"method": "The dielectric response of the film's bulk crystal in r²SCAN+rVV10, along the film's normal, at 0 K and in a fixed cell", "program": "our DFT code", "known_error": "Against measurements, the electronic value was 5% too high on average (41 crystals). The static one was a median of 5% off (43), but up to 60% too high where a mode is soft, and over three times too high in rutile.", "pressure_at_this_lattice_GPa": 1.4, "static_permittivity": 31.9, "electronic_permittivity": 4.93}, "structure": {"about": "As relaxed above. The first 72 atoms are the film's.", "cell_in_the_plane_A": [[0.0, 5.038], [-7.125, 0.0]], "symbols": "Hf O O Hf O O Hf O O Hf O O Hf O O Hf O O Hf O O Hf O O Hf O O Hf O O Hf O O Hf O O Hf O O Hf O O Hf O O Hf O O Hf O O Hf O O Hf O O Hf O O Hf O O Hf O O Hf O O Hf O O Au Au Au Au Au Au Au Au Au Au Au Au Au Au Au Au Au Au Au Au Au", "positions_A": "-1.71 1.87 36.52; -3.49 3.14 36.80; -7.05 0.74 36.86; -7.05 4.44 35.26; -1.71 0.55 35.01; -1.71 3.11 34.95; -1.71 2.40 32.96; -7.05 3.90 33.18; -3.49 1.41 33.02; -3.49 -0.05 31.40; -1.71 1.01 31.26; -1.71 3.54 31.32; -1.71 2.54 29.45; -3.47 4.03 29.52; 0.09 1.52 29.47; -3.49 0.05 27.75; -1.72 1.10 27.75; -1.70 3.62 27.69; -1.71 2.61 25.89; -3.54 4.08 25.93; -3.45 1.55 25.89; -3.48 0.10 24.14; -1.70 1.16 24.04; -1.72 3.67 24.16; -1.70 2.63 22.27; -3.40 4.09 22.31; -3.57 1.57 22.34; -3.50 5.20 20.60; -1.72 1.13 20.73; -1.66 3.67 20.42; -1.70 2.86 18.50; -3.58 4.15 18.76; -3.37 1.64 18.70; -3.51 0.31 17.11; -1.68 1.55 16.77; -1.74 4.16 16.99; -5.27 1.87 36.52; -7.05 3.14 36.80; -3.49 0.74 36.87; -3.49 4.44 35.26; -5.27 0.55 35.00; -5.27 3.10 34.95; -5.27 2.40 32.96; -3.50 3.91 33.18; -7.06 1.41 33.03; 0.07 -0.06 31.41; -5.28 1.00 31.29; -5.27 3.54 31.30; -5.27 2.54 29.45; 0.05 4.04 29.53; -3.50 1.51 29.49; 0.08 0.05 27.75; -5.26 1.11 27.67; -5.28 3.62 27.73; -5.27 2.59 25.88; 0.12 4.07 25.91; 0.04 1.55 25.92; 0.07 0.09 24.15; -5.28 1.13 24.20; -5.25 3.67 24.07; -5.27 2.66 22.29; -0.01 4.09 22.34; 0.15 1.56 22.30; 0.07 5.19 20.58; -5.26 1.24 20.37; -5.30 3.76 20.59; -5.26 2.76 18.63; -6.92 4.15 18.68; -0.05 1.63 18.74; -7.06 0.35 17.08; -5.29 1.43 17.04; -5.16 4.01 16.81; -0.03 0.00 6.00; -0.03 2.52 7.26; -0.03 0.01 8.84; -0.03 2.53 10.22; -0.03 0.00 11.59; -0.02 2.52 13.15; -0.01 5.03 14.34; -2.40 1.68 6.00; -2.41 4.20 7.26; -2.41 1.69 8.84; -2.43 4.20 10.25; -2.40 1.68 11.73; -2.43 4.18 13.23; -2.38 1.67 14.57; -4.78 3.36 6.00; -4.78 0.84 7.26; -4.78 3.37 8.84; -4.76 0.86 10.26; -4.78 3.40 11.76; -4.73 0.91 13.28; -4.80 3.39 14.63"}, "notes_on_the_results": {"warnings": ["In the film's middle, bonds have changed by 0.10 Å rms and the spacing by +0.7%. So it is no longer quite the named crystal."]}, "run_times": ["structure search with the learned potential PET-MAD and D3 (93 atoms): 216 s on 16 vCPUs (AMD EPYC).", "r²SCAN+rVV10 relaxation of the stack in our DFT code (93 atoms): 681 s on 16 vCPUs (AMD EPYC).", "r²SCAN+rVV10 gating of the stack with frozen ions in our DFT code (93 atoms): 754 s on 16 vCPUs (Intel Xeon).", "r²SCAN+rVV10 gating of the stack with relaxed ions in our DFT code (93 atoms): 3,506 s on 32 vCPUs (AMD EPYC).", "r²SCAN+rVV10 dielectric response of the bulk crystal in our DFT code (3 atoms): 16 s on 16 vCPUs (AMD EPYC)."]}